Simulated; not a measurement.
{"formula": "Ba2GaSbS5", "space_group": "Pnma", "property": "band gap", "method": {"name": "HSE06, without phonons or spin–orbit coupling, but for the values that name the coupling", "program": "dft", "known_error": "In our tests on 150 semiconductors to which it gave 1 to 4 eV, HSE06 missed the measured gap by 0.3 eV on average, and was up to about 1 eV too narrow in ionic ones."}, "notes": ["HSE06's band edges were sought on its k-mesh, at points where the ground state's bands lie at or near their edges, and where its own levels pointed to a narrower gap. So a place that symmetry doesn't fix is usually taken from those bands, and is only rough.", "The change that spin–orbit coupling makes to the gap is from HSE06 made self-consistent with it.", "In our tests on 16 gaps under 4 eV, HSE06 with the coupling was 0.2 eV narrower than measured on average, and it can be 1 eV narrower in an ionic crystal.", "Coordinates of k are in the reciprocal axes of the conventional cell."], "values": {"band_gap_eV": 3.06, "gap_type": "direct", "valence_top_at": "near k = (0.48, 0.45, 0)", "conduction_bottom_at": "near k = (0.48, 0.45, 0)", "least_direct_gap_eV": 3.06, "band_gap_with_spin_orbit_eV": 2.99, "least_direct_gap_with_spin_orbit_eV": 2.99}, "structure": {"cell": {"a": 12.157, "b": 8.868, "c": 8.952}, "sites": [["Ba", "8d", 0.177, 0.0069, 0.1202], ["Ga", "4c", 0.4055, 0.25, 0.3286], ["Sb", "4c", 0.4772, 0.25, 0.9734], ["S", "4c", 0.008, 0.25, 0.967], ["S", "4c", 0.2254, 0.25, 0.3826], ["S", "4c", 0.2888, 0.25, 0.8808], ["S", "8d", 0.0543, 0.5509, 0.6727]], "relaxed_in": "r²SCAN+rVV10", "starting_structure": "a calculated one from the Materials Project"}, "ground_state": {"method": "r²SCAN+rVV10", "program": "dft", "energy_above_hull_meV_per_atom": 0, "band_gap_eV": 2.54, "band_gap_with_spin_orbit_eV": 2.48, "magnetic_order": "none"}, "run_times": {"this_property": ["HSE06 single point with band energies, 2 runs (36 atoms): 30 s (4 k-points, bands at 2 k-points) and 75 s (8 k-points, bands at 8 k-points) on 32 vCPUs (AMD EPYC).", "HSE06+SOC single point with band energies (36 atoms, 4 k-points, bands at 2 k-points): 8.7 min on 32 vCPUs (Intel Xeon).", "Together these used 5.6 vCPU-hours."]}}